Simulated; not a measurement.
{"formula": "SrSnSe2", "space_group": "Pmn2_1", "property": "effective masses", "method": {"name": "r²SCAN+rVV10 without spin–orbit coupling or phonons, as the bare bands' conductivity masses, averaged over each edge's carriers at 300 K", "program": "The DFT code and BoltzTraP2 26.3.1", "known_error": "In our tests against HSE06 with spin–orbit coupling, r²SCAN's mean masses were 8% off for the electrons of 12 semiconductors and 13% off for the holes of nine, which were mostly too light."}, "notes": ["A carrier's mass is the harmonic mean over directions.", "The distance to the next band is the least at one k-point, among the states within 0.1 eV of the edge.", "Spin–orbit coupling on its heavy atoms can change the masses markedly.", "Coordinates of k are in the reciprocal axes of the conventional cell."], "caution": "Some of these results are doubtful; see the notes after them.", "structure": {"cell": {"a": 4.314, "b": 12.328, "c": 4.385}, "sites": [["Sr", "2a", 0, 0.1289, 0], ["Sn", "2a", 0, 0.6232, 0.0005], ["Se", "2a", 0, 0.3801, 0.9292], ["Se", "2a", 0, 0.8733, 0.0017]], "relaxed_in": "r²SCAN+rVV10", "starting_structure": "a calculated one from the Open Quantum Materials Database"}, "values": {"electron_mass_mₑ": 0.26, "electron_masses_by_direction_mₑ": {"along c": 0.13, "along a": 0.27, "along b": 10}, "electron_density_of_states_mass_mₑ": 1.0, "effective_density_of_conduction_states_at_300_K_per_cm3": 2.5e+19, "conduction_bottom_at": "near k = (0, 0, 0.45)", "distance_to_the_next_conduction_band_eV": 0.08, "hole_mass_mₑ": 0.24, "hole_masses_by_direction_mₑ": {"along c": 0.14, "along a": 0.2, "along b": 5.6}, "hole_density_of_states_mass_mₑ": 0.72, "effective_density_of_valence_states_at_300_K_per_cm3": 1.5e+19, "valence_top_at": "near k = (0, 0.46, 0.46)", "distance_to_the_next_valence_band_eV": 0.1}, "ground_state": {"method": "r²SCAN+rVV10", "program": "dft", "energy_above_hull_meV_per_atom": 42, "magnetic_order": "none"}, "notes_on_the_results": {"notes": ["A check of the slopes at some points suggests that the interpolation makes the electrons about 9% too heavy.", "The remaining notes are on the crystal's structure and ground state.", "Another structure of this formula, one from Alexandria in space group Cm, lies 23 meV per atom below the crystal.", "At its size, the gap in r²SCAN+rVV10 is typically 20 to 40% too narrow, by our tests, and can be under half the real one."]}, "run_times": {"this_property": ["r²SCAN+rVV10 single point with band energies, 2 runs (8 atoms, 36 k-points): 15 s (bands at 1 k-point) and 39 s (bands at 54 k-points) on 4 vCPUs (Intel Xeon).", "r²SCAN+rVV10 single point with band energies, 5 runs (8 atoms, 36 k-points): from 10 s (bands at 232 k-points) to 25 s (bands at 320 k-points) on 16 vCPUs, summing to 75 s.", "BoltzTraP2, band interpolation and Boltzmann transport (8 atoms, 4 bands, 700 irreducible k-points): 19 s on 4 vCPUs (Intel Xeon).", "Together these used 25 vCPU-minutes."]}}